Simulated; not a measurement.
{"title": "Diffusion of Ir through Ru₂Al₃, by Al vacancies", "series": ["Guests in Ru₂Al₃, on the Al site", "Ir in intermetallic compounds, on a host atom's site"], "method": "Plane-wave PAW DFT in our DFT code, in a neutral periodic cell of the ideal crystal, of fixed size, at 0 K, with no zero-point energy or spin–orbit coupling. The learned potential PET-MAD-S 1.6 proposed starting structures, and gives none of the values. r²SCAN relaxed them with quicker settings: a 2×2×2 k-mesh, a smearing of 0.2 eV, coarser grids, larger cores for a host's late metals, and plane waves that fade out around 390 eV. r²SCAN's energies are single points at those structures, on a 5×5×5 mesh (interpolated from a coarser one) with that cutoff at 570 eV and a search for lower electronic and magnetic states, and are extrapolated from a smearing of 0.1 eV to none. PBEsol, RPBE and optB86b-vdW gave single points on the coarse mesh, with spin only where r²SCAN has moments and with those structures stretched to each one's own lattice, and take r²SCAN's correction for the mesh.", "search": "The potential found 26 forms and tried 97 paths between them. r²SCAN then made 26 relaxations, screened the saddles that could matter by single points, and made 5 climbing-image elastic bands, from bent starts. No saddle's vibrations were calculated. The search allows one vacancy, within 5.0 Å of the guest, and at most one host atom on a wrong site, so it leaves out clusters of vacancies. This is diffusion through the perfect lattice, while in a real film grain boundaries are often much faster.", "definitions": "The migration barrier is the highest saddle of the lowest path found on which the guest can travel without end, over the defect's lowest form. The pair has to travel as a whole, so the vacancy must also get round the guest, or leave it and come back. A binding energy is positive where the two attract. The activation energies are the highest saddle over the lone guest on its site, with and without the cost of making the vacancy, and hold at low temperature while few guests are paired. But where a vacancy costs less than the binding energy, most guests on these sites are paired in equilibrium, so the one with equilibrium vacancies counts from the pair, and equals the migration barrier. Clusters aren't allowed for. A guest that prefers another sort of site has to pay that difference too. A removed host atom goes to a reservoir at either of two limits. Each is where the host meets that pure element (hexagonal close-packed Ru; face-centred cubic Al) or, if that comes first, where the other element's vacancies cost nothing. Each method has its own limits, which are named as in r²SCAN. These are outer bounds, which ignore antisites, the host's other compounds and any that the guest would form. A relaxation volume is by how much the defect would swell the crystal at a fixed shape (which the bulk modulus also assumes), and directions are on the conventional cell's three axes.", "known_errors": "Against measurements, the main method's activation energies with equilibrium vacancies, taken at a pure element's chemical potential or midway between the two and not at these records' narrower limits, were 51% off on average (2.25 eV, and at worst 101% too high, for Mo in MoSi₂) for 10 cases in TiC, ZrC, NbC, NiAl, MoSi₂, TiSi₂, CoSi₂ and TiN, and 9 were too high. That misses our mark for the values. The other functionals erred alike. The cell's size and the search's limits explain a part. The rest, which wasn't tested, is probably that real samples are off stoichiometry, and diffuse by clusters of defects or along boundaries. So diffusion in a real film may be many decades faster. The barrier wasn't checked apart from the other terms. In tests, a final mesh 1.6 times as dense moved 9 barriers by 0.01 eV on average (0.4% of their size, and 0.03 eV at most), and 21 vacancies' formation energies by 0.03 eV on average (1.4% of their size, and 0.13 eV at most). Cells of twice the size moved 14 barriers by 0.09 eV on average (3.0% of their size, and 0.39 eV at most), and 12 vacancies' formation energies by 0.07 eV on average (2.3% of their size, and 0.29 eV at most). VASP in our DFT code's place moved 7 barriers by 0.01 eV on average (0.3% of their size, and 0.02 eV at most), and 4 vacancies' formation energies by 0.01 eV on average (0.3% of their size, and 0.02 eV at most). The search can miss a lower path or form. Of 53 routes that a test searched again, twice as hard and with other potentials, 4 ended with a saddle or a resting form over 0.1 eV lower, and 2 with one that much higher, by up to 23% of the barrier. Binding energies are less sure in proportion. The denser mesh moved 7 of them by 0.03 eV on average (9% of their size, and 0.06 eV at most), and the larger cells moved 10 by 0.04 eV (10%, and 0.14 eV at most).", "doubts": ["Some of these results are doubtful; see the notes after them."], "host": {"name": "Ru₂Al₃", "structure": "Os₂Al₃ type", "space_group": "I4/mmm (139)", "r²SCAN lattice constants, Å": [3.077, 3.077, 14.287], "r²SCAN bulk modulus, GPa": 194, "supercell": "125 sites, at least 13.01 Å from their images", "formation energy, eV per atom": {"r²SCAN": -0.77, "PBEsol": -0.67, "RPBE": -0.67, "optB86b-vdW": -0.67}, "r²SCAN mean Bader charges, e": {"Ru": -2.96, "Al": 1.97}, "r²SCAN chemical potentials, in eV from the pure elements'": {"Ru-rich": {"Ru": 0.0, "Al": -1.28}, "Al-rich": {"Ru": -1.92, "Al": 0.0}}}, "values": {"migration barrier, eV": {"r²SCAN": 1.45, "PBEsol": 1.41, "RPBE": 1.29, "optB86b-vdW": 1.3}, "vacancy's formation energy, eV": {"against pure Al": {"r²SCAN": 3.28, "PBEsol": 3.15, "RPBE": 2.9, "optB86b-vdW": 2.98}, "Ru-rich": {"r²SCAN": 2.0, "PBEsol": 2.03, "RPBE": 1.77, "optB86b-vdW": 1.87}, "Al-rich": {"r²SCAN": 3.28, "PBEsol": 3.15, "RPBE": 2.9, "optB86b-vdW": 2.98}}, "activation energy with equilibrium vacancies, eV": {"Ru-rich": {"r²SCAN": 2.66, "PBEsol": 2.61, "RPBE": 2.31, "optB86b-vdW": 2.43}, "Al-rich": {"r²SCAN": 3.93, "PBEsol": 3.73, "RPBE": 3.44, "optB86b-vdW": 3.54}}, "binding energy of the lowest pair, eV": {"r²SCAN": 0.8, "PBEsol": 0.83, "RPBE": 0.75, "optB86b-vdW": 0.75}, "activation energy at a fixed concentration of vacancies, eV": {"r²SCAN": 0.65, "PBEsol": 0.58, "RPBE": 0.54, "optB86b-vdW": 0.56}, "the path's highest hop that moves the guest": {"in which": "the guest moves 1.68 Å", "its top over the lowest pair, eV": {"r²SCAN": 0.71, "PBEsol": 0.76, "RPBE": 0.63, "optB86b-vdW": 0.62}}, "directions": "That barrier is for travel within the (0 0 1) plane or any equivalent. A vacancy that goes further than 5.0 Å from the guest wasn't tried, and might open more directions at that barrier.", "migration barrier in all three dimensions (an upper bound), eV": {"r²SCAN": 2.99, "PBEsol": 3.01, "RPBE": 2.77, "optB86b-vdW": 2.82}, "agreement": "r²SCAN, PBEsol, RPBE and optB86b-vdW put the migration barrier from 1.29 to 1.45 eV, a spread of 11% of r²SCAN's value."}, "rates": {"about": "Each is log₁₀ of a rate in s⁻¹, as ν exp(−E/kT) with that functional's energy. ν is 5.4 THz, the frequency in a sine-shaped well of the limiting hop's r²SCAN height, length and mass. That leaves out the entropy and the number of equivalent hops, which can add two or more decades, and an error of 0.1 eV is 0.75 decades at 400 °C.", "one pair's passages over the highest saddle": {"100 °C": {"r²SCAN": -6.9, "PBEsol": -6.3, "RPBE": -4.7, "optB86b-vdW": -4.9}, "400 °C": {"r²SCAN": 1.9, "PBEsol": 2.2, "RPBE": 3.1, "optB86b-vdW": 3.0}, "800 °C": {"r²SCAN": 5.9, "PBEsol": 6.1, "RPBE": 6.7, "optB86b-vdW": 6.6}}}, "the lowest form, in r²SCAN": {"form": "The guest is on a site of Al, 0.36 Å from its centre. Empty or shared site: Ru (2.3 Å from the guest). An atom of Ru (2.7 Å from the guest) stands on a site of Al.", "guest's nearest atoms' distances, Å": {"Al": [2.49, 2.61, 2.65, 2.66, 2.76, 2.88], "Ru": [2.58, 2.6, 2.67, 2.78, 3.01]}, "guest's moment, μB": 0.0, "relaxation volume, Å³": -3.6, "atoms around the guest (x y z from it, Å)": "Al 1.33 1.23 -1.71; Ru 1.33 -1.78 1.31; Ru -1.80 1.24 1.41; Al -1.69 1.22 -1.57; Al -0.13 2.64 0.16; Al 1.32 -1.70 -1.57; Ru 2.67 -0.04 0.02; Al -1.62 -1.68 -1.48; Ru -1.70 -1.77 1.31; Al -0.24 -0.30 2.86; Ru -0.21 -0.26 -2.99; Al -3.30 -0.27 0.07; Al -0.21 -3.36 0.05"}, "the highest saddle, in r²SCAN": {"on a hop in which": "an atom of Al moves 2.46 Å", "that atom's nearest atoms' distances, Å": {"Ru": [2.45, 2.48, 3.06, 3.08, 3.09], "Ir": [2.49], "Al": [2.58, 2.58, 2.6, 3.18]}, "guest's nearest atoms' distances, Å": {"Al": [2.49, 2.54, 2.63, 2.69, 2.79, 3.02, 3.06, 3.2], "Ru": [2.6, 2.63, 2.64, 2.67, 2.74]}, "guest's Bader charge, e": -2.05, "guest's Bader volume, Å³": 22.8, "guest's moment, μB": 0.0, "relaxation volume, Å³": -5.0, "atoms around the guest (x y z from it, Å)": "Al -0.63 2.33 -0.61; Al -1.38 -1.54 -1.47; Ru -1.41 -1.55 1.55; Al 1.64 -1.48 -1.42; Ru 1.58 1.57 1.40; Ru -1.40 1.55 1.62; Ru 1.65 -1.51 1.46; Al 1.68 1.53 -1.43; Ru 0.12 0.06 -2.74; Al -2.78 0.10 0.14; Al 0.15 0.00 3.01; Al 0.13 -3.05 0.21; Al 3.20 0.02 0.20"}, "path": {"about": "Energies here are r²SCAN's with the quicker settings, over form A, which is the lowest with the final ones. These hops can be repeated without end, and each round advances the guest by 1.54 Å along [0 1 0] on average.", "forms": {"A": {"energy, eV": 0.0, "form": "The guest is on a site of Al, 0.36 Å from its centre. Empty or shared site: Ru (2.3 Å from the guest). An atom of Ru (2.7 Å from the guest) stands on a site of Al."}, "B": {"energy, eV": 0.49, "form": "The guest is on a site of Al, 0.16 Å from its centre. Empty site: Al (3.0 Å from the guest)."}, "C": {"energy, eV": 0.57, "form": "The guest is on a site of Al, 0.52 Å from its centre. Empty site: Al (2.2 Å from the guest)."}}, "hops": [{"from": "A", "to": "B", "in which": "an atom of Ru moves 2.22 Å", "top, eV": 1.35}, {"from": "B", "to": "C", "in which": "an atom of Al moves 2.46 Å", "top, eV": 1.48}, {"from": "C", "to": "C", "in which": "the guest moves 1.68 Å", "top, eV": 0.78}, {"from": "C", "to": "B", "in which": "an atom of Al moves 2.46 Å", "top, eV": 1.48}, {"from": "B", "to": "A", "in which": "an atom of Ru moves 2.22 Å", "top, eV": 1.35}]}, "notes_on_the_results": {"doubts": ["A host atom's hop limits the path, and atoms can take wrong sites well under its top. Cycles with two host atoms on wrong sites weren't tried, so the barrier is an upper bound.", "The host's atoms are arranged otherwise in the lowest pair than round the lone vacancy. The other methods take r²SCAN's choice for each, which may itself make their binding energies differ."]}, "run_times": ["r²SCAN relaxation of the perfect supercell, in our DFT code (125 atoms): 48 s on 16 vCPUs (AMD EPYC).", "r²SCAN single points at the full cutoff, on the fine mesh with a search for lower electronic states, and on the coarse mesh, in our DFT code, 10 runs (124 to 125 atoms): 29 to 63 s each on one H100.", "single points in PBEsol, RPBE, optB86b-vdW, in our DFT code, 4 runs (124 to 125 atoms): 10 to 68 s each on one H100.", "relaxations of a reference crystal or molecule in each functional, in our DFT code, 8 runs (1 to 5 atoms): 6 to 97 s each on 8 vCPUs (AMD EPYC, AMD EPYC 9755, Intel Xeon 6975P-C).", "a search for forms and paths with the learned potential PET-MAD-S 1.6, which only proposes structures (124 atoms): 1,044 s on 8 vCPUs (Intel Xeon).", "a stretch of the search for the lowest path, which is many r²SCAN relaxations and elastic bands, in our DFT code (124 atoms): 254 s on one H100.", "a search for single sites' forms with the learned potential PET-MAD-S 1.6, which only proposes structures, 2 runs (124 to 125 atoms): 187 to 643 s each on 4 vCPUs (AMD EPYC, Intel Xeon).", "r²SCAN relaxations of one site, in our DFT code, 2 runs (124 to 125 atoms): 258 to 358 s each on 8 vCPUs (AMD EPYC, AMD EPYC 9755)."]}